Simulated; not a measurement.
{"formula": "Rb2MoI5Br", "space_group": "Fmm2", "property": "magnetic ground state among collinear orders", "method": {"name": "r²SCAN+U+rVV10 (U = 2.7 eV on Mo)", "program": "dft", "known_error": "On oxides and halides with a U in our tests, it told rightly whether a magnet has a net moment or is an antiferromagnet in 158 of 184, missed measured ordered moments by 0.3 μB on average, and gave an order to 10 of 11 that really have none. Its competing phases and elements may have used any of our builds. Put on one zero, their energies agreed within 0.13 meV per atom in nine of ten, but about one magnetic run in fifty ended in another state."}, "notes": ["The moments are spins alone, and a site's is that within a sphere whose radius is about 0.4 of its atom's shortest bond. That holds only a third to three quarters of a 4d or 5d ion's spin.", "A label such as I1 counts that element's sites, in the structure's order.", "The values with spin–orbit coupling rest on a further run, with no atom moved and the spins started along c. All the others leave it out."], "caution": "Some of these results are doubtful; see the notes after them.", "structure": {"cell": {"a": 10.854, "b": 12.203, "c": 10.506}, "sites": [["Rb", "8b", 0.25, 0.25, 0], ["Mo", "4a", 0, 0, 0.244], ["I", "4a", 0, 0, 0.5138], ["I", "8c", 0, 0.2321, 0.2485], ["I", "8d", 0.2429, 0, 0.7563], ["Br", "4a", 0, 0, 0.0011]], "relaxed_in": "r²SCAN+U+rVV10 (U = 2.7 eV on Mo)", "starting_structure": "a calculated one from the Alexandria database"}, "values": {"magnetic_order": "antiferromagnetic", "kind_of_order_is_decided_in_this_method": false, "net_moment_μB_per_formula_unit": 0.0, "site_moments_μB": {"Mo": [2.15, -2.15], "I1": [0.22, -0.22], "I3": [0.16, -0.16], "Br": [0.06, -0.06]}, "with_spin_orbit": {"sizes_of_spin_moments_μB": {"Mo": 2.17, "I": {"from": 0.02, "to": 0.19}}}, "without_it_on_the_same_k_points": {"sizes_of_spin_moments_μB": {"Mo": 2.15, "I": {"from": 0.02, "to": 0.22}}}, "list_of_orders_from_another_structure_or_filling": [{"order": "parallel spins", "energy_meV_per_magnetic_atom": 0}, {"order": "the ground state's order (spins opposed in half of the Mo–Mo pairs at 7.75 Å)", "energy_meV_per_magnetic_atom": 7.9}, {"order": "spins opposed in all of the Mo–Mo pairs at 7.75 Å", "energy_meV_per_magnetic_atom": 31}, {"order": "spins opposed in 3/4 of the Mo–Mo pairs at 7.75 Å", "energy_meV_per_magnetic_atom": 36}]}, "ground_state": {"method": "r²SCAN+U+rVV10", "program": "dft", "energy_above_hull_meV_per_atom": 56}, "notes_on_the_results": {"notes": ["By their coarse meshes of k-points, the list's energies can be several meV off.", "The runs in the list of orders had another structure, spin state or filling of the orbitals than the ground state, so their energies don't measure the coupling of its spins.", "The crystal's relaxation began in space group I4mm with 9 atoms in the primitive cell, and didn't keep that symmetry.", "The magnetic order is undecided, since the lowest states are too close to rank with confidence. One of them has a net moment of 2.0 μB per formula unit, and the values are for another. Spins are parallel out to 7.55 Å, and opposed in all of the Mo–Mo pairs at 8.05 Å and in all at 8.17 Å. The spins form alternating (010) layers, 6.1 Å apart. In the usual tetragonal axes of the undistorted crystal, they are (110) layers. With its spins parallel, the net moment is 2.01 μB per formula unit, which counts the spin outside the spheres too.", "This is the lowest state found from seven collinear starts. The list's distances and energies, per Mo, are from rougher runs with fewer k-points, on the structure to which parallel spins first relaxed. With the two compared states relaxed and with the full k-points, this state lies 2.6 meV per Mo below parallel spins. The list leaves out the state without moments, which lies at +1442.", "This order ends lower than in the list, after a relaxation that strains the crystal by up to 6.7% and shifts atoms by up to 0.18 Å.", "Parallel spins gain 56 meV per Mo on leaving the crystal's symmetry, under which the electrons share a degenerate level's orbitals equally. That comes from filling some of those orbitals rather than others, together with the distortion, and mostly from the filling if the atoms hardly move. The comparison of the orders allows for it.", "The electrons with a U may settle in several states, and this is the lowest that a search found in this cell.", "The gap in r²SCAN+U+rVV10 may be too narrow, but a U on Mo or W can also open a gap in a crystal that is really a metal."]}}